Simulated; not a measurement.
{"formula": "Y3InC", "space_group": "Pm-3m", "property": "shifts of the vibrations at Γ with pressure", "method": {"name": "harmonic modes at Γ, from force constants by perturbation theory in r²SCAN, in cells with 2% less and more volume, with the shape and atoms relaxed", "program": "The DFT code, with our own scripts for the modes and their slopes", "known_error": "In our only test on a metal, Sb, the slope was nearly twice the measured one, while in 14 insulators without moments, half of 62 measured slopes, all under 10 cm⁻¹ per GPa, were met within 0.4."}, "notes": ["A Grüneisen parameter is −d ln ν/d ln V, and a slope is that times the frequency over the bulk modulus, both at zero pressure and 0 K.", "In our tests, two codes' Grüneisen parameters differed by up to 0.15 for lines above 170 cm⁻¹, and mostly by up to 0.4 for those from 90 to 150, and none under 90 was compared. For a line near 90 cm⁻¹ that pressure softens fast, they were −5.9 and −4.4.", "In our tests on 20 non-magnetic metals in r²SCAN, 1.5 times the k-points along each axis changed the highest line's Grüneisen parameter by 3% or less in 18, and by 10 and 14% in the other two.", "The k-points can move a metal's low modes far: in our tests a denser mesh raised one by half in one metal, and made a large imaginary one real in another."], "caution": "Some of these results are doubtful; see the notes after them.", "structure": {"cell": {"a": 4.919}, "sites": [["Y", "3c", 0, 0.5, 0.5], ["In", "1a", 0, 0, 0], ["C", "1b", 0.5, 0.5, 0.5]], "relaxed_in": "r²SCAN", "starting_structure": "a calculated one from the Materials Project"}, "values": {"highest_mode_slope_cm-1_per_GPa": 3.6, "highest_mode_gruneisen_parameter": 0.9, "least_gruneisen_parameter_of_modes_from_50_cm-1": 0.0, "modes": [{"frequency_cm-1": 101, "symmetry": "T1u", "allowed_in": "infrared", "gruneisen_parameter": 2.1, "slope_cm-1_per_GPa": 2.5, "kinetic_energy_and_motion": "In 71%, Y 29%"}, {"frequency_cm-1": 114, "symmetry": "T2u", "allowed_in": "neither Raman nor infrared", "gruneisen_parameter": 0.0, "slope_cm-1_per_GPa": 0.1, "kinetic_energy_and_motion": "Y 100%"}, {"frequency_cm-1": 197, "symmetry": "T1u", "allowed_in": "infrared", "gruneisen_parameter": 1.5, "slope_cm-1_per_GPa": 3.5, "kinetic_energy_and_motion": "Y 100%"}, {"frequency_cm-1": 336, "symmetry": "T1u", "allowed_in": "infrared", "gruneisen_parameter": 0.9, "slope_cm-1_per_GPa": 3.6, "kinetic_energy_and_motion": "C 97%; stretches Y–C"}], "bulk_modulus_GPa": 83}, "ground_state": {"method": "r²SCAN", "program": "dft", "energy_above_hull_meV_per_atom": 0, "magnetic_order": "none"}, "notes_on_the_results": {"notes": ["If it's really a metal, free electrons largely hide the infrared lines.", "A separate calculation of its harmonic spectrum, by frozen waves, found no imaginary mode at its own wavevectors.", "The remaining notes are on the crystal's structure and ground state.", "The ground state's bands, in r²SCAN, touch or overlap only slightly, and that functional can close a real gap."]}, "run_times": {"this_property": ["r²SCAN relaxation in a fixed cell, 3 runs (5 atoms, 686 k-points, 1 step): 7 s each on 4 vCPUs (AMD EPYC), summing to 21 s.", "r²SCAN DFPT Γ-point phonons with their ground state, 3 runs (5 atoms, 686 k-points): 69 to 91 s each on 16 vCPUs, summing to 3.9 min.", "Together these used 64 vCPU-minutes."]}}